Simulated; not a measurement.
{"material": "amorphous Sc₀.₈Si₀.₂O₁.₆ on monolayer WS₂", "family": "amorphous insulators on monolayer channels", "design": {"channel": "WS2", "host": "Sc", "guest": "Si", "share": 0.2, "nitrogen": 0}, "what": "one cell of amorphous Sc₀.₈Si₀.₂O₁.₆", "formula": "Sc32O64Si8", "method": "Quenched from the melt with the learned potential PET-MAD, which also gave the vibrations, and relaxed with its cell in r²SCAN (our DFT code). The gap with vibrations is from one snapshot, so its difference from the gap at rest is noisy. A gap is at Γ. It passes over one filled level for every 20 anions, and up to as many empty ones that are spread over fewer than ten atoms. Our DFT code is version 0.2.0, and VASP is version 6.6.1, in our patched build r10. PET-MAD gives forces in two ways, as the gradient of its energy and by a quicker direct prediction, which needn't agree with it. This cell was quenched with the gradient, and the glasses in the method's own check against measurements with the direct forces. The optical permittivity is from r²SCAN in VASP.", "check_against_measurements": {"summary": "This method failed its check, against 20 barriers for holes by photoemission on MoS₂ and WS₂ of one or more layers. A change of insulator was 1.31 eV off (root mean square), where 0.5 was allowed and predicting no change gives 1.28. The values were 1.0 eV off, and the worst, one each of TiO₂ and ZnO, 2.5 eV. Three changes of channel on silica were 0.95 eV off, against 0.57. Six conduction edges by internal photoemission were from 0.4 eV too low to 1.4 eV too high. These figures are from before hydrogen was tethered to the anions in the melt. The channel's gap, which the barrier for electrons subtracts, is unchecked, as are the density, the permittivity and the bonds.", "properties": {}}, "caveats": ["By our own rule, a cell is partly crystallised if its cations' strongest Bragg peak is over half a perfect crystal's. Glassy ones have 0.15 to 0.4 of it, and some lie between.", "The hybrid's gaps of these glasses can miss those of real films by about 2 eV either way. Silica's is 9.9 eV against a measured 8.9 (Afanas'ev and Stesmans, 2000)."], "quench_ps": 13.8, "partly_crystallised": false, "density_g_cm3": 3.521, "optical_permittivity_zz": 3.831, "gap_ev": {"r2scan": 4.475, "hse06": 5.718, "dielectric_dependent_pbe0": 6.6, "dielectric_dependent_pbe0_with_vibrations": 6.291}, "cations": {"Sc": {"anions_around": 6.0, "median_bond_angstrom": 2.121}, "Si": {"anions_around": 4.125, "median_bond_angstrom": 1.634}}, "largest_force_left_ev_angstrom": 0.025, "structure_from_learned_potential": {"lattice_angstrom": [[10.824, 0.0, 0.0], [0.0, 10.824, 0.0], [0.0, 0.0, 10.824]], "sites_fractional": [["O", 0.7463, 0.0794, 0.6235], ["Sc", 0.8735, 0.3632, 0.072], ["Sc", 0.0178, 0.3195, 0.7675], ["Sc", 0.7035, 0.096, 0.8081], ["O", 0.4916, 0.1264, 0.1258], ["O", 0.5621, 0.209, 0.8654], ["O", 0.7605, 0.1262, 0.9873], ["Sc", 0.5593, 0.5165, 0.9195], ["Sc", 0.9883, 0.6092, 0.7537], ["Si", 0.4516, 0.7063, 0.4209], ["O", 0.7404, 0.7344, 0.2379], ["O", 0.7836, 0.3966, 0.4914], ["Sc", 0.6395, 0.8001, 0.9507], ["Sc", 0.3939, 0.2683, 0.8556], ["O", 0.2523, 0.1627, 0.4131], ["O", 0.5563, 0.6426, 0.5122], ["O", 0.0192, 0.1965, 0.6343], ["O", 0.4848, 0.3922, 0.0461], ["Sc", 0.28, 0.556, 0.7669], ["O", 0.9802, 0.4471, 0.3667], ["Sc", 0.3239, 0.9642, 0.418], ["Sc", 0.4311, 0.4637, 0.2128], ["O", 0.2068, 0.4026, 0.4378], ["O", 0.6176, 0.927, 0.8184], ["O", 0.864, 0.6333, 0.4564], ["Si", 0.7769, 0.4038, 0.8225], ["O", 0.6233, 0.513, 0.2701], ["Si", 0.8321, 0.8655, 0.1817], ["O", 0.5434, 0.35, 0.5344], ["Sc", 0.8428, 0.2218, 0.5554], ["O", 0.4968, 0.8736, 0.0418], ["O", 0.092, 0.6059, 0.0728], ["Sc", 0.0911, 0.0792, 0.5092], ["O", 0.0273, 0.9029, 0.5949], ["O", 0.3478, 0.7826, 0.5021], ["O", 0.7196, 0.9642, 0.2354], ["O", 0.1528, 0.4388, 0.8213], ["Sc", 0.1316, 0.9447, 0.1852], ["O", 0.0366, 0.3919, 0.1466], ["O", 0.3492, 0.0704, 0.8351], ["O", 0.1105, 0.7261, 0.8591], ["Si", 0.9017, 0.4903, 0.4871], ["Sc", 0.524, 0.9563, 0.208], ["O", 0.1501, 0.1581, 0.1748], ["Si", 0.1332, 0.1666, 0.0232], ["O", 0.4594, 0.3156, 0.3187], ["Sc", 0.1067, 0.3125, 0.3108], ["O", 0.2929, 0.5946, 0.9631], ["O", 0.9681, 0.1772, 0.3939], ["Sc", 0.6206, 0.0238, 0.4971], ["O", 0.8092, 0.8529, 0.0316], ["O", 0.0032, 0.2214, 0.9634], ["Sc", 0.7122, 0.7471, 0.4335], ["O", 0.2213, 0.8159, 0.0623], ["O", 0.7138, 0.1707, 0.4124], ["O", 0.5292, 0.8074, 0.3426], ["O", 0.8348, 0.5346, 0.1455], ["O", 0.961, 0.7903, 0.229], ["O", 0.1292, 0.9402, 0.3749], ["Sc", 0.2263, 0.5814, 0.4729], ["O", 0.9357, 0.0012, 0.1682], ["O", 0.4816, 0.0548, 0.3718], ["O", 0.132, 0.0206, 0.9876], ["O", 0.68, 0.4908, 0.7557], ["O", 0.1533, 0.6555, 0.6399], ["Sc", 0.6428, 0.3411, 0.3735], ["Sc", 0.5361, 0.4969, 0.6336], ["Sc", 0.3573, 0.3167, 0.4987], ["Sc", 0.615, 0.2363, 0.0443], ["O", 0.3347, 0.8279, 0.7919], ["O", 0.2404, 0.0037, 0.6138], ["Sc", 0.5156, 0.8271, 0.7034], ["Si", 0.7041, 0.5999, 0.1772], ["O", 0.9702, 0.4678, 0.6203], ["Sc", 0.8409, 0.8942, 0.6525], ["O", 0.2673, 0.382, 0.1917], ["Sc", 0.352, 0.175, 0.2376], ["O", 0.3778, 0.6026, 0.3416], ["O", 0.5499, 0.6863, 0.8215], ["O", 0.6246, 0.6312, 0.0547], ["Sc", 0.003, 0.8055, 0.4245], ["Si", 0.3523, 0.0763, 0.6855], ["O", 0.1088, 0.665, 0.3629], ["Sc", 0.3424, 0.9227, 0.9537], ["O", 0.7581, 0.2766, 0.192], ["O", 0.3522, 0.5076, 0.5968], ["O", 0.7151, 0.3878, 0.9597], ["O", 0.3423, 0.2258, 0.6674], ["O", 0.3185, 0.9761, 0.226], ["O", 0.911, 0.4613, 0.8644], ["Sc", 0.1722, 0.8302, 0.6968], ["O", 0.2424, 0.2556, 0.9727], ["O", 0.4727, 0.0143, 0.6211], ["O", 0.8362, 0.886, 0.4438], ["Sc", 0.828, 0.1217, 0.2737], ["Sc", 0.9988, 0.5898, 0.2333], ["Sc", 0.9106, 0.0222, 0.9734], ["O", 0.8721, 0.9936, 0.8055], ["O", 0.4332, 0.4451, 0.8015], ["O", 0.868, 0.7274, 0.7197], ["Si", 0.1793, 0.6939, 0.9899], ["O", 0.8158, 0.2786, 0.7504], ["O", 0.6522, 0.8535, 0.5769], ["Sc", 0.1852, 0.4365, 0.0349]]}, "structure_after_r2scan": {"lattice_angstrom": [[10.867, 0.023, 0.068], [0.023, 10.778, 0.141], [0.068, 0.141, 10.822]], "sites_fractional": [["O", 0.7458, 0.0802, 0.6238], ["Sc", 0.8753, 0.3655, 0.0697], ["Sc", 0.0187, 0.3186, 0.7666], ["Sc", 0.7054, 0.0993, 0.8082], ["O", 0.4928, 0.1285, 0.1276], ["O", 0.5636, 0.211, 0.866], ["O", 0.7618, 0.1264, 0.9851], ["Sc", 0.5616, 0.5187, 0.9182], ["Sc", 0.9901, 0.6086, 0.7531], ["Si", 0.4548, 0.7027, 0.4171], ["O", 0.746, 0.7315, 0.2356], ["O", 0.7821, 0.3975, 0.4933], ["Sc", 0.6414, 0.8025, 0.9514], ["Sc", 0.3953, 0.2667, 0.8544], ["O", 0.2505, 0.1637, 0.4114], ["O", 0.5593, 0.6378, 0.5078], ["O", 0.0196, 0.1987, 0.6331], ["O", 0.4888, 0.3956, 0.0492], ["Sc", 0.2816, 0.5554, 0.7664], ["O", 0.9786, 0.4461, 0.3666], ["Sc", 0.32, 0.9631, 0.4163], ["Sc", 0.4312, 0.464, 0.2128], ["O", 0.2064, 0.4051, 0.4357], ["O", 0.6294, 0.9249, 0.8114], ["O", 0.863, 0.6341, 0.451], ["Si", 0.7771, 0.4049, 0.8198], ["O", 0.623, 0.5115, 0.2679], ["Si", 0.8334, 0.8667, 0.1804], ["O", 0.5416, 0.3433, 0.5344], ["Sc", 0.8444, 0.2219, 0.5542], ["O", 0.4979, 0.8783, 0.0389], ["O", 0.0887, 0.6028, 0.0775], ["Sc", 0.0899, 0.078, 0.5117], ["O", 0.0251, 0.9058, 0.597], ["O", 0.3537, 0.7826, 0.497], ["O", 0.7203, 0.9623, 0.236], ["O", 0.1506, 0.4405, 0.8207], ["Sc", 0.1303, 0.9435, 0.1876], ["O", 0.0372, 0.3829, 0.1455], ["O", 0.3489, 0.0709, 0.8385], ["O", 0.1015, 0.7311, 0.8647], ["Si", 0.9002, 0.491, 0.4865], ["Sc", 0.5241, 0.955, 0.2075], ["O", 0.1479, 0.1539, 0.1748], ["Si", 0.135, 0.1652, 0.0232], ["O", 0.46, 0.3137, 0.3192], ["Sc", 0.1069, 0.3112, 0.312], ["O", 0.2863, 0.5938, 0.9614], ["O", 0.9671, 0.1751, 0.3954], ["Sc", 0.615, 0.0304, 0.5014], ["O", 0.8108, 0.8553, 0.031], ["O", 0.0072, 0.2195, 0.9587], ["Sc", 0.7105, 0.7509, 0.4299], ["O", 0.219, 0.8106, 0.0664], ["O", 0.7136, 0.1713, 0.4121], ["O", 0.5342, 0.7982, 0.3317], ["O", 0.8369, 0.5329, 0.1451], ["O", 0.9626, 0.7939, 0.2317], ["O", 0.1287, 0.9405, 0.3768], ["Sc", 0.2263, 0.5823, 0.4746], ["O", 0.9353, 0.003, 0.1654], ["O", 0.4798, 0.0484, 0.3723], ["O", 0.1378, 0.0192, 0.9883], ["O", 0.6801, 0.4923, 0.752], ["O", 0.1567, 0.6601, 0.6441], ["Sc", 0.6422, 0.3412, 0.3731], ["Sc", 0.5363, 0.4903, 0.6308], ["Sc", 0.355, 0.3165, 0.4962], ["Sc", 0.618, 0.2371, 0.0453], ["O", 0.3312, 0.8295, 0.7952], ["O", 0.2394, 0.0039, 0.6182], ["Sc", 0.5147, 0.8305, 0.7063], ["Si", 0.7066, 0.5991, 0.1757], ["O", 0.9709, 0.4715, 0.6182], ["Sc", 0.8353, 0.8956, 0.6549], ["O", 0.2691, 0.3762, 0.1919], ["Sc", 0.3506, 0.1783, 0.2344], ["O", 0.378, 0.5995, 0.343], ["O", 0.5482, 0.69, 0.826], ["O", 0.6301, 0.6315, 0.0521], ["Sc", 0.0017, 0.8059, 0.4307], ["Si", 0.3487, 0.0771, 0.6888], ["O", 0.1065, 0.6652, 0.3669], ["Sc", 0.3383, 0.9213, 0.9583], ["O", 0.7597, 0.2741, 0.1891], ["O", 0.3523, 0.5045, 0.5962], ["O", 0.716, 0.3887, 0.9581], ["O", 0.3376, 0.2273, 0.6684], ["O", 0.3185, 0.9751, 0.2246], ["O", 0.9106, 0.4602, 0.8619], ["Sc", 0.1665, 0.834, 0.7054], ["O", 0.2454, 0.2557, 0.9753], ["O", 0.4718, 0.0188, 0.6281], ["O", 0.8366, 0.8869, 0.446], ["Sc", 0.8289, 0.1193, 0.2755], ["Sc", 0.9944, 0.5953, 0.2389], ["Sc", 0.9125, 0.0241, 0.9705], ["O", 0.8767, 0.9957, 0.8034], ["O", 0.4348, 0.4462, 0.8028], ["O", 0.8678, 0.7251, 0.7152], ["Si", 0.1739, 0.693, 0.992], ["O", 0.817, 0.2797, 0.7497], ["O", 0.6454, 0.8556, 0.5717], ["Sc", 0.1845, 0.4344, 0.0366]]}, "run_times": ["r²SCAN and HSE06 on the channel in our DFT code, 2 runs (3 to 12 atoms): 22 to 28 s each on 16 vCPUs (AMD EPYC, Intel Xeon).", "melt and quench of the film with PET-MAD, 16 runs (129 atoms): 1,829 to 2,538 s each on 4 vCPUs (AMD EPYC).", "relaxation of the sheet on the film with PET-MAD and D3, 16 runs (165 atoms): 393 to 1,036 s each on 4 vCPUs (AMD EPYC).", "r²SCAN+rVV10 relaxation of the stack in our DFT code, 16 runs (165 atoms): 64 to 180 s each on 16 vCPUs (AMD EPYC, Intel Xeon).", "melt, quench and vibrations of the glass with PET-MAD, on its energy's gradient, 6 runs (104 atoms): 3,682 to 3,884 s each on 4 vCPUs (AMD EPYC).", "r²SCAN relaxation of the glass in our DFT code, 6 runs (104 atoms): 75 to 709 s each on 16 vCPUs (AMD EPYC, Intel Xeon).", "levels of the glass in our DFT code, once with HSE06 and twice with dielectric-dependent PBE0, 6 runs (104 atoms): 273 to 577 s each on 16 vCPUs (AMD EPYC, Intel Xeon)."]}